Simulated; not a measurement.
{"formula": "Ba2AuZn4Ga3", "space_group": "P-4m2", "property": "Mössbauer parameters", "of": {"nucleus": "197Au"}, "method": {"name": "r²SCAN", "program": "dft", "known_error": "Those of linear gold(I) were 11 to 38% too small, and those of square-planar gold(III) up to 1.9 mm/s off, most of all where the measured one is near zero."}, "notes": ["Spin–orbit coupling is left out, which can move the gradients at and beside Au. In our tests it moved some heavy elements' by next to nothing, and Bi's in Bi₂Se₃ by over half.", "The line was fitted to shifts from −1.47 to +2.45 mm/s, so one outside that range may be further off."], "values": {"sites": {"Au": {"isomer_shift_mm_per_s": null, "quadrupole_splitting_mm_per_s": 2.89, "Vzz_1e21_V_per_m2": 27.3, "asymmetry": 0, "Vzz_axis": "along c"}}}, "structure": {"cell": {"a": 4.578, "c": 10.559}, "sites": [["Ba", "2g", 0, 0.5, 0.2503], ["Au", "1a", 0, 0, 0], ["Zn", "1c", 0.5, 0.5, 0.5], ["Zn", "1d", 0, 0, 0.5], ["Zn", "2g", 0, 0.5, 0.8756], ["Ga", "1b", 0.5, 0.5, 0], ["Ga", "2g", 0, 0.5, 0.6256]], "relaxed_in": "r²SCAN", "starting_structure": "a calculated one from the Alexandria database"}, "ground_state": {"method": "r²SCAN", "program": "dft", "energy_above_hull_meV_per_atom": 57, "magnetic_order": "none"}, "notes_on_the_results": {"notes": ["The parameters are for atoms at rest. Velocities are for the γ ray of 77.3 keV. The splitting has the sign of eQVzz, for the ground level's tabulated quadrupole moment Q of +547 mb (Stone, IAEA, INDC(NDS)-0833, 2021).", "At Au the isomer shift comes out as +4.50 mm/s.", "By Löwdin's projections in the DFT code, Au's d orbitals hold 9.73 electrons, and dxy + dx²−y² − (dxz + dyz)/2 − dz² is −0.01, with z along the axis of Vzz. These counts move charge from anions to cations, so they compare only between sites with like neighbours, and to about 0.03 electron. A positive imbalance makes Vzz more positive, but uneven p orbitals, which aren't counted, often outweigh it.", "The isomer shift is against a source in Pt, from the density at the nucleus by a straight line that is fitted to the measured shifts of 12 sites. It misses those by nearly a fifth of their range, so the shift isn't given as a value."]}, "run_times": {"this_property": ["r²SCAN single point with electric field gradients (10 atoms, 1,800 k-points): 77 s on 4 vCPUs (Intel Xeon).", "r²SCAN single point with electric field gradients on a coarser k-mesh as a check (10 atoms, 800 k-points): 46 s on 4 vCPUs (Intel Xeon).", "r²SCAN single point (10 atoms, 384 k-points): 47 s on 4 vCPUs (AMD EPYC).", "Together these used 11 vCPU-minutes."]}}